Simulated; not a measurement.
{"formula": "Fe2NiP", "space_group": "I-4", "property": "Bader charges", "method": {"name": "r²SCAN, with Bader's analysis of the density", "program": "our DFT code", "known_error": "In our tests on over 100 crystals, our DFT code's and VASP's mean charges of an element differed by 0.01 e in the median, and by about 0.3 e at most, in perchlorates, where our DFT code's match a calculation with all the electrons."}, "notes": ["A Bader charge is not an oxidation state: in a salt it's usually smaller, and in an alloy it also counts how the atoms share the space.", "Our own script averages the atoms' charges, and gives any maximum of the density on a bond between two like atoms of a non-metal or metalloid to those atoms.", "Electrons between the atoms, as in an electride, count as an atom's unless the density has a maximum there.", "The remaining notes are on the crystal's structure and ground state.", "r²SCAN puts the magnetic metals Cr, Fe and Co too low in energy beside many of their compounds, so one that has been made can seem unstable, most of all where that element is among its competing phases.", "r²SCAN can give a metal moments that are too large, or that the real one lacks, and can choose the wrong order."], "values": {"mean_charges_e": {"Fe": 0.41, "Ni": -0.03, "P": -0.79}, "mean_basin_volumes_Å3": {"Fe": 10.3, "Ni": 10.7, "P": 13.3}}, "structure": {"cell": {"a": 8.988, "c": 4.404}, "sites": [["Fe", "8g", 0.0304, 0.1411, 0.2336], ["Fe", "8g", 0.0759, 0.6093, 0.0271], ["Ni", "8g", 0.1718, 0.7206, 0.5092], ["P", "8g", 0.0471, 0.2087, 0.7335]], "relaxed_in": "r²SCAN", "starting_structure": "a calculated one from the Materials Project"}, "ground_state": {"method": "r²SCAN", "program": "our DFT code", "energy_above_hull_meV_per_atom": 19, "magnetic_order": "ferromagnetic"}, "run_times": {"this_property": ["Our DFT code, r²SCAN single point with Bader charges (16 atoms, 648 k-points, spin-polarised): 1.9 min on 16 vCPUs (AMD EPYC)."]}}